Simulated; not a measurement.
{"material": "amorphous Al₀.₈La₀.₂O₁.₅ on monolayer WSe₂", "family": "amorphous insulators on monolayer channels", "design": {"channel": "WSe2", "host": "Al", "guest": "La", "share": 0.2, "nitrogen": 0}, "what": "one periodic stack of amorphous Al₀.₈La₀.₂O₁.₅ and monolayer WSe₂, with two interfaces", "formula": "Al43La11W12H8O85Se24", "method": "A stack is periodic, with one perfect trigonal prismatic sheet of 12 formula units between the two faces of a film of the insulator. The film was melted and quenched alone by the learned potential PET-MAD, with every mass set to 25 u, and four hydrogens on each face, which extra anions balance (two H₂O in an oxide). Restraints kept it within 21 Å, the anions apart, and each hydrogen on an anion near its face. That potential, with D3's dispersion, laid the sheet on the film and set the stack's height. Then r²SCAN+rVV10 relaxed its atoms for up to about eight steps at Γ, and r²SCAN at one other k-point lined up the sheet and the film's middle by the potentials at their atoms. The insulator's edges are medians over 6 cells of the glass alone, which PET-MAD quenched and r²SCAN relaxed. They are from PBE0 with 1/ε∞ of exact exchange, in one snapshot of PET-MAD's zero-point and 300 K vibrations. The sheet is cut from the 2H crystal, as r²SCAN+rVV10 relaxes that. Its edges are the free sheet's in HSE06, each moved as spin–orbit coupling moves r²SCAN's. The code is our DFT code, but for the crystal, the spin–orbit shifts and the glass's ε∞, which are VASP's.", "check_against_measurements": {"summary": "This method failed its check, against 20 barriers for holes by photoemission on MoS₂ and WS₂ of one or more layers. A change of insulator was 1.31 eV off (root mean square), where 0.5 was allowed and predicting no change gives 1.28. The values were 1.0 eV off, and the worst, one each of TiO₂ and ZnO, 2.5 eV. Three changes of channel on silica were 0.95 eV off, against 0.57. Six conduction edges by internal photoemission were from 0.4 eV too low to 1.4 eV too high. These figures are from before hydrogen was tethered to the anions in the melt. The channel's gap, which the barrier for electrons subtracts, is unchecked, as are the density, the permittivity and the bonds.", "properties": {}}, "caveats": ["The barriers rest on the dipoles of the film's faces, which the potential and the assumed amount of hydrogen set, and the standard errors leave that out. The potential feels no long-range field, and nothing keeps a film unpolarised. So a stack's barriers are for the film's middle, between faces whose own can differ by 2 eV. An insulator that is grown on a sheet may meet it quite differently, and its screening of the sheet's gap isn't included.", "A stack has a gap if r²SCAN gives it over 0.3 eV at its one k-point. The others are averaged in, and the mean is unsound if they are the majority.", "By our own rule, a cell is partly crystallised if its cations' strongest Bragg peak is over half a perfect crystal's. Glassy ones have 0.15 to 0.4 of it, and some lie between.", "The hybrid's gaps of these glasses can miss those of real films by about 2 eV either way. Silica's is 9.9 eV against a measured 8.9 (Afanas'ev and Stesmans, 2000).", "The quick quench leaves defects in some films, such as molecules of water, or silicon with under four anions."], "this_stack": {"electron_barrier_ev": 1.731, "hole_barrier_ev": 3.23, "r2scan_gap_at_one_k_point_ev": 2.272}, "mean_of_all_stacks": {"electron_barrier_ev": 1.882, "hole_barrier_ev": 3.079, "percent_with_a_gap": 100.0}, "partly_crystallised": false, "strongest_bragg_peak_of_the_cations": 0.174, "closest_pair_across_without_hydrogen": {"atoms": "Se–O", "angstrom": 2.94}, "hydrogens_on_no_anion": 0, "oxygens_with_two_or_more_hydrogens": 0, "quench_ps": 14.7, "structure_from_learned_potential": {"lattice_angstrom": [[11.424, 0.0, 0.0], [-5.712, 9.894, 0.0], [0.0, 0.0, 25.557]], "sites_fractional": [["W", 0.1724, 0.6571, 0.0596], ["Se", 0.8407, 0.3261, 0.9952], ["Se", 0.8381, 0.3239, 0.124], ["W", 0.3368, 0.9902, 0.0582], ["Se", 0.0044, 0.6562, 0.9956], ["Se", 0.0051, 0.6576, 0.1242], ["W", 0.1709, 0.1572, 0.0586], ["Se", 0.8376, 0.8226, 0.9933], ["Se", 0.8375, 0.8243, 0.1241], ["W", 0.3389, 0.4905, 0.0598], ["Se", 0.0048, 0.1576, 0.9935], ["Se", 0.0042, 0.1561, 0.124], ["W", 0.5046, 0.8235, 0.0588], ["Se", 0.1733, 0.4908, 0.9951], ["Se", 0.1719, 0.4904, 0.1249], ["W", 0.5038, 0.326, 0.0588], ["Se", 0.1689, 0.9888, 0.9936], ["Se", 0.1716, 0.9909, 0.1238], ["W", 0.671, 0.6572, 0.0592], ["Se", 0.3372, 0.3248, 0.9935], ["Se", 0.3371, 0.3227, 0.1245], ["W", 0.8381, 0.9901, 0.0584], ["Se", 0.5043, 0.6566, 0.994], ["Se", 0.5052, 0.6581, 0.1245], ["W", 0.6714, 0.1574, 0.059], ["Se", 0.3371, 0.8226, 0.9937], ["Se", 0.3391, 0.8258, 0.1239], ["W", 0.837, 0.4911, 0.0597], ["Se", 0.5047, 0.1594, 0.9944], ["Se", 0.5032, 0.1579, 0.1228], ["W", 0.0036, 0.8238, 0.0591], ["Se", 0.6721, 0.4916, 0.9939], ["Se", 0.6703, 0.4906, 0.1246], ["W", 0.0065, 0.3237, 0.0595], ["Se", 0.6713, 0.9903, 0.9939], ["Se", 0.6715, 0.9909, 0.1234], ["Al", 0.4143, 0.5809, 0.6853], ["Al", 0.1114, 0.3939, 0.6727], ["O", 0.5012, 0.8725, 0.2565], ["O", 0.9774, 0.5095, 0.4391], ["Al", 0.5583, 0.3554, 0.4498], ["Al", 0.9763, 0.0781, 0.8445], ["Al", 0.3642, 0.1861, 0.712], ["O", 0.2401, 0.0237, 0.6067], ["Al", 0.3108, 0.8849, 0.4787], ["O", 0.6675, 0.4615, 0.7799], ["Al", 0.6368, 0.2959, 0.6504], ["Al", 0.9686, 0.0763, 0.7204], ["O", 0.32, 0.8272, 0.6229], ["O", 0.8223, 0.6937, 0.7298], ["O", 0.2443, 0.3379, 0.3534], ["O", 0.7931, 0.9867, 0.7393], ["O", 0.9867, 0.6304, 0.355], ["O", 0.1859, 0.882, 0.4374], ["Al", 0.8921, 0.7881, 0.6732], ["O", 0.9464, 0.5719, 0.808], ["O", 0.5202, 0.5265, 0.7146], ["O", 0.8598, 0.9067, 0.8335], ["Al", 0.615, 0.1086, 0.4453], ["Al", 0.6718, 0.0514, 0.5742], ["O", 0.5224, 0.3183, 0.866], ["La", 0.2821, 0.426, 0.5131], ["O", 0.6353, 0.7086, 0.7973], ["O", 0.492, 0.2706, 0.6054], ["Al", 0.9223, 0.4583, 0.3706], ["O", 0.7549, 0.1022, 0.421], ["O", 0.622, 0.9524, 0.8237], ["O", 0.6545, 0.891, 0.5592], ["O", 0.2206, 0.0969, 0.3766], ["Al", 0.1503, 0.5675, 0.4549], ["O", 0.541, 0.2614, 0.7135], ["La", 0.795, 0.9531, 0.4811], ["O", 0.6647, 0.5214, 0.4238], ["Al", 0.0365, 0.0053, 0.3757], ["O", 0.3618, 0.5845, 0.752], ["O", 0.745, 0.6402, 0.3225], ["Al", 0.5583, 0.2039, 0.551], ["Al", 0.3303, 0.5172, 0.3569], ["Al", 0.1528, 0.9466, 0.6661], ["Al", 0.5015, 0.1563, 0.8812], ["O", 0.3564, 0.2345, 0.7782], ["O", 0.2843, 0.0096, 0.7109], ["O", 0.6241, 0.1381, 0.221], ["O", 0.2509, 0.2412, 0.554], ["O", 0.4204, 0.4688, 0.8401], ["O", 0.9055, 0.5932, 0.5366], ["O", 0.5883, 0.7888, 0.4412], ["Al", 0.361, 0.7341, 0.2908], ["O", 0.5023, 0.3454, 0.3434], ["O", 0.5097, 0.7486, 0.6593], ["O", 0.9693, 0.3301, 0.3682], ["O", 0.5342, 0.1457, 0.8129], ["Al", 0.8453, 0.1522, 0.3606], ["O", 0.8541, 0.1684, 0.568], ["La", 0.835, 0.6886, 0.8247], ["O", 0.0314, 0.7745, 0.6498], ["O", 0.0143, 0.8693, 0.3389], ["O", 0.9969, 0.4034, 0.6271], ["O", 0.1256, 0.5076, 0.52], ["O", 0.8917, 0.1605, 0.8612], ["O", 0.3935, 0.792, 0.3556], ["Al", 0.0746, 0.6351, 0.8565], ["Al", 0.7019, 0.0778, 0.7155], ["O", 0.3015, 0.7238, 0.4586], ["Al", 0.3431, 0.9586, 0.5798], ["Al", 0.1989, 0.1127, 0.803], ["O", 0.1289, 0.0855, 0.87], ["Al", 0.7153, 0.8843, 0.7979], ["O", 0.2191, 0.8242, 0.5371], ["O", 0.7398, 0.0792, 0.3102], ["O", 0.5275, 0.9708, 0.7162], ["O", 0.7628, 0.3697, 0.3431], ["O", 0.0074, 0.9643, 0.6868], ["Al", 0.2246, 0.6106, 0.7605], ["O", 0.5109, 0.5419, 0.5081], ["O", 0.7501, 0.2327, 0.676], ["Al", 0.874, 0.2218, 0.6339], ["O", 0.525, 0.0575, 0.5953], ["Al", 0.9157, 0.7026, 0.3128], ["Al", 0.4168, 0.8379, 0.6763], ["Al", 0.6694, 0.8476, 0.6252], ["Al", 0.3148, 0.2053, 0.6087], ["O", 0.6568, 0.1345, 0.5115], ["O", 0.2141, 0.4926, 0.4111], ["O", 0.9822, 0.1212, 0.3676], ["O", 0.0915, 0.4666, 0.7313], ["Al", 0.4513, 0.8017, 0.4188], ["Al", 0.172, 0.9467, 0.8765], ["Al", 0.595, 0.2547, 0.3474], ["O", 0.6676, 0.1759, 0.8918], ["O", 0.1147, 0.2472, 0.459], ["La", 0.9386, 0.7099, 0.4482], ["O", 0.2236, 0.6784, 0.8215], ["O", 0.2756, 0.2317, 0.6708], ["La", 0.8764, 0.3644, 0.5219], ["O", 0.3342, 0.5752, 0.2949], ["Al", 0.4861, 0.5644, 0.7832], ["La", 0.8666, 0.4159, 0.7425], ["O", 0.7221, 0.3161, 0.5876], ["Al", 0.5977, 0.0507, 0.279], ["O", 0.3853, 0.298, 0.4422], ["O", 0.2339, 0.7721, 0.2743], ["O", 0.7283, 0.0198, 0.6454], ["O", 0.9937, 0.2139, 0.6799], ["O", 0.6172, 0.3531, 0.5104], ["O", 0.497, 0.0925, 0.3204], ["O", 0.1849, 0.9538, 0.8062], ["Al", 0.5992, 0.6373, 0.4529], ["O", 0.4918, 0.5681, 0.3849], ["O", 0.0628, 0.1297, 0.7793], ["O", 0.031, 0.5069, 0.9019], ["O", 0.7297, 0.4768, 0.6643], ["O", 0.7718, 0.1997, 0.7722], ["O", 0.3907, 0.0661, 0.5175], ["Al", 0.6112, 0.5261, 0.3573], ["Al", 0.3396, 0.2692, 0.375], ["O", 0.2732, 0.4877, 0.6472], ["O", 0.5823, 0.2299, 0.4174], ["Al", 0.0998, 0.2996, 0.3949], ["O", 0.0574, 0.7721, 0.882], ["La", 0.698, 0.5494, 0.5656], ["Al", 0.5347, 0.2918, 0.7904], ["O", 0.3449, 0.0139, 0.8901], ["O", 0.9827, 0.9465, 0.4414], ["O", 0.2829, 0.7495, 0.7199], ["O", 0.7609, 0.7613, 0.6296], ["La", 0.2006, 0.0929, 0.4823], ["La", 0.374, 0.9219, 0.7888], ["O", 0.4647, 0.957, 0.4387], ["La", 0.2581, 0.9121, 0.3499], ["Al", 0.734, 0.1257, 0.8356], ["O", 0.7637, 0.7318, 0.4868], ["Al", 0.6764, 0.5351, 0.7169], ["La", 0.1065, 0.6485, 0.5972], ["O", 0.9759, 0.6969, 0.2507], ["H", 0.1436, 0.7261, 0.2582], ["H", 0.9328, 0.7014, 0.2192], ["H", 0.7158, 0.2042, 0.2131], ["H", 0.4942, 0.872, 0.2188], ["H", 0.4721, 0.3664, 0.8705], ["H", 0.362, 0.4903, 0.8597], ["H", 0.7206, 0.1985, 0.9236], ["H", 0.0071, 0.4177, 0.8901]]}, "structure_after_r2scan": {"lattice_angstrom": [[11.424, 0.0, 0.0], [-5.712, 9.894, 0.0], [0.0, 0.0, 25.557]], "sites_fractional": [["W", 0.171, 0.6472, 0.0602], ["Se", 0.8397, 0.3163, 0.9961], ["Se", 0.8381, 0.3145, 0.1254], ["W", 0.3363, 0.9806, 0.0594], ["Se", 0.0035, 0.6478, 0.9958], ["Se", 0.0047, 0.6476, 0.1257], ["W", 0.1708, 0.1482, 0.0601], ["Se", 0.8375, 0.8144, 0.9947], ["Se", 0.8371, 0.8149, 0.1259], ["W", 0.3378, 0.4813, 0.0608], ["Se", 0.0043, 0.1481, 0.9947], ["Se", 0.0044, 0.1476, 0.1257], ["W", 0.5044, 0.8151, 0.0599], ["Se", 0.1727, 0.4815, 0.9951], ["Se", 0.1715, 0.4815, 0.1262], ["W", 0.5039, 0.3163, 0.0602], ["Se", 0.1684, 0.9799, 0.995], ["Se", 0.1713, 0.9814, 0.1255], ["W", 0.6711, 0.6483, 0.0604], ["Se", 0.337, 0.3153, 0.9946], ["Se", 0.3373, 0.3143, 0.1259], ["W", 0.8374, 0.9813, 0.0602], ["Se", 0.5042, 0.6478, 0.995], ["Se", 0.5047, 0.6489, 0.1257], ["W", 0.6707, 0.1478, 0.0604], ["Se", 0.3367, 0.8135, 0.9942], ["Se", 0.3377, 0.8154, 0.1252], ["W", 0.8372, 0.4819, 0.0607], ["Se", 0.504, 0.1498, 0.9955], ["Se", 0.5024, 0.1477, 0.1247], ["W", 0.0034, 0.8142, 0.0607], ["Se", 0.6717, 0.4825, 0.9948], ["Se", 0.6703, 0.4815, 0.1261], ["W", 0.0061, 0.3151, 0.0605], ["Se", 0.6711, 0.9814, 0.9945], ["Se", 0.6707, 0.9816, 0.1255], ["Al", 0.4117, 0.5836, 0.6858], ["Al", 0.1099, 0.3957, 0.6723], ["O", 0.5015, 0.8765, 0.2555], ["O", 0.9767, 0.5091, 0.4379], ["Al", 0.5607, 0.3588, 0.4489], ["Al", 0.9778, 0.0791, 0.8449], ["Al", 0.3629, 0.1882, 0.7111], ["O", 0.2386, 0.0274, 0.6054], ["Al", 0.3128, 0.8869, 0.4776], ["O", 0.6639, 0.4634, 0.7793], ["Al", 0.6358, 0.2984, 0.6503], ["Al", 0.9683, 0.078, 0.7201], ["O", 0.3163, 0.833, 0.6243], ["O", 0.8234, 0.6961, 0.7297], ["O", 0.2449, 0.3401, 0.3519], ["O", 0.793, 0.9896, 0.7397], ["O", 0.9827, 0.6307, 0.3552], ["O", 0.1872, 0.884, 0.4366], ["Al", 0.8916, 0.7902, 0.6728], ["O", 0.9455, 0.5745, 0.8084], ["O", 0.5203, 0.5317, 0.7142], ["O", 0.8595, 0.9082, 0.8335], ["Al", 0.6163, 0.1115, 0.4448], ["Al", 0.6702, 0.0531, 0.5739], ["O", 0.5219, 0.3189, 0.8659], ["La", 0.2833, 0.4294, 0.5109], ["O", 0.634, 0.7112, 0.7967], ["O", 0.4918, 0.2744, 0.6041], ["Al", 0.9214, 0.4585, 0.3694], ["O", 0.7588, 0.1073, 0.4222], ["O", 0.6233, 0.9555, 0.8242], ["O", 0.6523, 0.8921, 0.5595], ["O", 0.221, 0.0999, 0.3764], ["Al", 0.15, 0.5693, 0.4533], ["O", 0.5395, 0.2631, 0.7128], ["La", 0.7947, 0.9546, 0.4818], ["O", 0.6646, 0.5248, 0.4226], ["Al", 0.0373, 0.0079, 0.3765], ["O", 0.3577, 0.582, 0.7528], ["O", 0.7437, 0.6419, 0.3212], ["Al", 0.5587, 0.207, 0.5503], ["Al", 0.3297, 0.5196, 0.3552], ["Al", 0.1521, 0.9476, 0.6648], ["Al", 0.5007, 0.1572, 0.8799], ["O", 0.3541, 0.2365, 0.7774], ["O", 0.2819, 0.012, 0.7103], ["O", 0.6384, 0.1499, 0.2228], ["O", 0.2497, 0.2449, 0.5533], ["O", 0.4243, 0.4731, 0.8412], ["O", 0.9078, 0.595, 0.5363], ["O", 0.5883, 0.7898, 0.441], ["Al", 0.3612, 0.7371, 0.2893], ["O", 0.5026, 0.3478, 0.3427], ["O", 0.507, 0.7514, 0.6594], ["O", 0.9698, 0.3315, 0.3668], ["O", 0.5286, 0.1458, 0.8116], ["Al", 0.8457, 0.1535, 0.3608], ["O", 0.853, 0.169, 0.5677], ["La", 0.8343, 0.6908, 0.8255], ["O", 0.0301, 0.7759, 0.6486], ["O", 0.0126, 0.8691, 0.3412], ["O", 0.9956, 0.4051, 0.6265], ["O", 0.1262, 0.5103, 0.5187], ["O", 0.8945, 0.1628, 0.8616], ["O", 0.3953, 0.7959, 0.3542], ["Al", 0.0726, 0.6359, 0.8575], ["Al", 0.7013, 0.0804, 0.716], ["O", 0.3014, 0.7254, 0.4567], ["Al", 0.3427, 0.9619, 0.5792], ["Al", 0.1985, 0.1118, 0.8025], ["O", 0.1292, 0.0849, 0.8699], ["Al", 0.7151, 0.8862, 0.798], ["O", 0.2239, 0.8268, 0.5362], ["O", 0.7359, 0.0742, 0.3123], ["O", 0.5267, 0.9729, 0.7166], ["O", 0.7632, 0.3686, 0.3412], ["O", 0.0069, 0.9664, 0.686], ["Al", 0.2218, 0.6105, 0.761], ["O", 0.5138, 0.5433, 0.508], ["O", 0.749, 0.2347, 0.6762], ["Al", 0.8723, 0.223, 0.6338], ["O", 0.524, 0.0599, 0.5949], ["Al", 0.9146, 0.7052, 0.3127], ["Al", 0.4148, 0.8411, 0.6766], ["Al", 0.6675, 0.8495, 0.6256], ["Al", 0.3143, 0.2094, 0.6079], ["O", 0.6557, 0.1362, 0.5113], ["O", 0.2136, 0.4945, 0.4094], ["O", 0.9831, 0.1231, 0.367], ["O", 0.0887, 0.4681, 0.731], ["Al", 0.4524, 0.8038, 0.4174], ["Al", 0.1729, 0.9475, 0.8765], ["Al", 0.595, 0.2568, 0.3462], ["O", 0.6677, 0.1797, 0.8906], ["O", 0.1181, 0.2509, 0.4574], ["La", 0.9404, 0.7125, 0.4461], ["O", 0.2207, 0.6778, 0.8221], ["O", 0.2771, 0.2376, 0.6699], ["La", 0.876, 0.3659, 0.5216], ["O", 0.3319, 0.5772, 0.2933], ["Al", 0.4851, 0.5659, 0.7834], ["La", 0.8638, 0.4174, 0.7431], ["O", 0.7212, 0.3176, 0.5878], ["Al", 0.5987, 0.0525, 0.2789], ["O", 0.3876, 0.3015, 0.4414], ["O", 0.2335, 0.7753, 0.2742], ["O", 0.7276, 0.0223, 0.6455], ["O", 0.9928, 0.2158, 0.6798], ["O", 0.6218, 0.3563, 0.5091], ["O", 0.4958, 0.0943, 0.3194], ["O", 0.1873, 0.9545, 0.8065], ["Al", 0.6011, 0.6397, 0.4527], ["O", 0.4903, 0.5702, 0.3839], ["O", 0.062, 0.1286, 0.7792], ["O", 0.0264, 0.5069, 0.903], ["O", 0.7284, 0.4794, 0.664], ["O", 0.7704, 0.2012, 0.7728], ["O", 0.3918, 0.0701, 0.5167], ["Al", 0.6098, 0.5291, 0.3561], ["Al", 0.3403, 0.2723, 0.3743], ["O", 0.2713, 0.4933, 0.6469], ["O", 0.5839, 0.2326, 0.4163], ["Al", 0.1007, 0.3019, 0.3934], ["O", 0.0562, 0.7736, 0.8828], ["La", 0.6996, 0.5507, 0.5654], ["Al", 0.532, 0.2932, 0.7898], ["O", 0.3454, 0.015, 0.8916], ["O", 0.9849, 0.9507, 0.4425], ["O", 0.2832, 0.75, 0.7207], ["O", 0.7587, 0.7625, 0.6297], ["La", 0.2039, 0.0969, 0.482], ["La", 0.3745, 0.9207, 0.7897], ["O", 0.4667, 0.9592, 0.4379], ["La", 0.26, 0.9164, 0.3488], ["Al", 0.7374, 0.1279, 0.8363], ["O", 0.7655, 0.7342, 0.4859], ["Al", 0.676, 0.5395, 0.7165], ["La", 0.1077, 0.6503, 0.5959], ["O", 0.9795, 0.7049, 0.2511], ["H", 0.1431, 0.7321, 0.2581], ["H", 0.9371, 0.707, 0.2191], ["H", 0.7318, 0.2185, 0.2204], ["H", 0.5073, 0.8734, 0.2179], ["H", 0.4751, 0.3701, 0.8715], ["H", 0.3475, 0.4724, 0.8568], ["H", 0.7246, 0.2145, 0.9213], ["H", 0.01, 0.4196, 0.8914]]}, "definitions": "The barrier for holes is the channel's valence edge less the insulator's, and that for electrons is the insulator's conduction edge less the channel's. By our own rule, the glass's valence edge passes over one filled level for every 20 anions, which in oxides usually puts it 0.2 to 0.7 eV under the highest, and with nitrogen can put it further. Its conduction edge passes over up to as many empty levels that are spread over fewer than ten atoms.", "run_times": ["r²SCAN and HSE06 on the channel in our DFT code, 2 runs (3 to 12 atoms): 24 to 45 s each on 16 vCPUs (AMD EPYC, Intel Xeon).", "melt, quench and vibrations of the glass with PET-MAD, 6 runs (115 atoms): 1,783 to 2,730 s each on 4 vCPUs (AMD EPYC).", "r²SCAN relaxation of the glass in our DFT code, 6 runs (115 atoms): 101 to 402 s each on 16 vCPUs (AMD EPYC, Intel Xeon).", "levels of the glass in our DFT code, once with HSE06 and twice with dielectric-dependent PBE0, 6 runs (115 atoms): 206 to 384 s each on 16 vCPUs (AMD EPYC, Intel Xeon).", "melt and quench of the film with PET-MAD, 16 runs (147 atoms): 1,744 to 4,597 s each on 4 vCPUs (AMD EPYC).", "relaxation of the sheet on the film with PET-MAD and D3, 16 runs (183 atoms): 332 to 1,284 s each on 4 vCPUs (AMD EPYC, Intel Xeon).", "r²SCAN+rVV10 relaxation of the stack in our DFT code, 16 runs (183 atoms): 75 to 188 s each on 16 vCPUs (AMD EPYC, Intel Xeon)."]}